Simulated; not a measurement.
{"material": "amorphous SiO₂/largely crystalline HfO₂ with an oxide layer of 75% Sc and 25% Y", "family": "dipole layers between amorphous silica and largely crystalline hafnia", "design": {"dopant": "Y", "codopant": "Sc", "share": 75}, "added_cations_1e14_per_cm2": {"Sc": 5.44, "Y": 1.81}, "method": "Learned potentials made this structure. NEP89 quenched the two films, and PET-MAD relaxed them, and then, with every mass set to 25 u, melted the middle of the stack at 5000 K, held it at 3200 K for 4.5 ps, cooled it to 1400 K in 9 ps and then to 100 K, and relaxed it. r²SCAN at 500 eV (PAW, Γ point, dipole correction) then relaxed it for up to 12 steps, towards 0.12 eV/Å. Atoms tagged 0 stayed where the potentials put them, and those tagged 2 moved as one body. The undoped stacks' and crystalline oxides' values were calculated beforehand in the DFT code, with the same PAW files. A threshold shift is the vacuum step of a blank, which is the same stack with a layer of HfO₂, less this stack's.", "check_against_measurements": "This method missed its check: for six elements, differences between mean shifts were 0.32 V off, where 0.25 was allowed and predicting no change gives 0.44. That supports a large change's direction, and not its size. The other quantities are unchecked. Measured with Sc alone, in other stacks: −0.05 V for a whole film of its oxide, with fixed charge taken out (Adachi et al., ECS Transactions 11(4), 157, 2007). Measured with Y alone, in other stacks: −0.14 V for 0.1 nm of its oxide, and −0.22 V for 0.7 nm (Zheng et al., IEEE Transactions on Electron Devices, 2022).", "limits": "There is no silicon channel, gate metal or fixed charge, and the layer was put at the interface by hand. The potentials have no explicit long-range electrostatics. PET-MAD's energies favour large dipoles more than r²SCAN's do, so it probably exaggerates differences between layers. The slab's free faces can set its gap. The melt's height is fixed by an assumed volume for each oxide, which the added thickness mostly repeats.", "note": "This is one small glass. Its step scatters from glass to glass by 0.6 to 1.2 V, depending on the layer, so only the mean of many is a prediction. A state's shares are as the DFT code divides it among the atoms, and another division would give other shares.", "zero_of_the_shifts": "The blank only adds HfO₂ to HfO₂, which should shift nothing, yet its vacuum step lies 0.26 ± 0.05 V from that of the stack with no layer, for an unknown cause. So the zero of these shifts is unsure by about that much, and those from the blank were mostly more negative than the measured ones. This layer's mean shift is negative from the blank and positive from the stack with no layer, so the calculation doesn't show which way it moves a threshold.", "threshold_shift_of_all_cells_V": {"mean": -0.136, "standard_error": 0.066, "cells": 128, "mean_from_the_stack_with_no_layer": 0.129}, "r2SCAN": {"vacuum_step_hafnia_less_silica_eV": -1.158, "slab_gap_eV": 4.23, "highest_filled_state_shares": {"Si": 0.0, "O": 0.94, "Hf": 0.05, "Sc": 0.0, "Y": 0.0}, "lowest_empty_state_shares": {"Si": 0.0, "O": 0.38, "Hf": 0.59, "Sc": 0.03, "Y": 0.0}, "threshold_shift_V": -0.754, "largest_force_left_eV_per_angstrom": 0.098, "dopants": {"Sc": {"effective_coordination_number": 4.97, "oxygen_bond_angstrom": 2.077, "share_of_its_oxygens_on_Si": 0.39, "share_of_its_oxygens_on_Hf": 0.57}, "Y": {"effective_coordination_number": 5.53, "oxygen_bond_angstrom": 2.283, "share_of_its_oxygens_on_Si": 0.42, "share_of_its_oxygens_on_Hf": 0.5}}, "Si_O_Si_bridges": 41, "oxygens_on_one_Si": 14, "O_O_bonds": 0}, "structure_from_the_learned_potentials": {"cell_angstrom": [10.5, 10.5, 29.0], "elements": "Si Si O O O O Si Si O Si Si Si O O Si O O O O O Si Si Si O Si Si O O Si Si O Si O O O O O Si Si O O O O O O O O O O O Si O Si O O O Si O O O Si O O O O O O O O Si Si O O O O O O O O Hf Hf O Hf Hf O O Hf O O Hf Hf O O O Hf O O O O O O O Hf O O Hf Hf Hf Hf O O Hf Hf O O O Hf Hf O O O O O O Hf O O Hf Hf O O O O Hf O O Hf O O O Hf O Hf O Sc Y Sc Y O Sc O O O Sc O O O O O O Sc Sc O O", "tags": "01010001011101111101010101100000111011110001101110110101101000011001101012222211222222211221121212121111111222211221222111212212121221111122111111111111111111111111", "positions_angstrom": [[0.085, 1.847, 6.412], [0.995, 8.023, 9.404], [5.733, 1.923, 9.074], [1.969, 2.754, 12.038], [9.48, 2.924, 5.781], [9.494, 8.159, 6.352], [8.336, 3.964, 6.408], [1.646, 8.421, 16.155], [6.788, 7.422, 6.122], [3.027, 2.048, 11.059], [6.845, 1.467, 10.223], [1.867, 10.026, 11.595], [6.843, 3.628, 5.833], [4.139, 6.576, 12.043], [5.147, 7.441, 11.164], [0.22, 5.238, 11.905], [6.261, 6.555, 10.359], [8.152, 10.027, 12.884], [8.656, 5.58, 6.303], [9.03, 4.876, 13.937], [0.212, 9.227, 6.703], [1.116, 1.878, 13.11], [4.4, 2.756, 8.679], [9.841, 0.667, 14.911], [8.275, 7.118, 6.784], [7.773, 6.949, 9.971], [1.131, 8.823, 10.807], [4.267, 8.167, 5.34], [3.259, 9.254, 6.091], [3.869, 7.798, 8.459], [1.657, 8.867, 5.98], [5.261, 3.991, 6.094], [4.948, 9.806, 16.179], [8.509, 5.606, 10.467], [1.263, 4.715, 14.245], [4.216, 2.88, 5.469], [5.49, 3.475, 13.577], [5.494, 2.049, 12.886], [8.522, 5.927, 15.084], [3.53, 3.133, 9.973], [1.594, 2.156, 5.863], [10.28, 0.24, 6.216], [2.362, 7.375, 8.887], [4.522, 8.214, 9.873], [2.959, 9.506, 12.636], [8.092, 7.309, 8.404], [8.374, 1.777, 9.753], [2.447, 0.636, 10.51], [6.77, 2.134, 11.764], [3.715, 9.208, 7.661], [10.085, 5.314, 10.414], [8.249, 8.246, 10.848], [5.203, 6.975, 6.02], [0.079, 8.946, 16.264], [8.313, 3.641, 7.988], [5.968, 8.54, 12.097], [7.331, 9.332, 11.651], [0.012, 2.103, 8.013], [0.145, 6.641, 9.64], [4.516, 6.73, 7.459], [3.172, 1.799, 6.14], [5.078, 5.465, 5.394], [3.427, 1.845, 7.751], [3.893, 5.08, 15.293], [10.186, 3.816, 9.791], [3.462, 0.288, 5.583], [4.916, 3.97, 7.706], [5.757, 0.803, 13.92], [6.801, 10.394, 10.517], [9.313, 2.744, 8.882], [10.488, 4.499, 13.323], [0.502, 9.185, 8.321], [2.378, 8.294, 17.643], [4.287, 4.291, 21.847], [1.81, 2.536, 23.604], [4.62, 6.041, 23.658], [9.869, 2.534, 23.659], [1.811, 6.038, 23.605], [8.499, 4.285, 18.183], [9.316, 6.229, 18.257], [3.177, 9.538, 22.131], [7.059, 9.539, 23.603], [5.764, 7.787, 23.233], [0.513, 4.283, 23.234], [4.287, 0.789, 21.848], [1.759, 7.788, 21.646], [0.512, 7.784, 23.233], [5.198, 7.854, 17.914], [7.676, 9.692, 15.951], [0.515, 0.784, 23.234], [8.428, 9.537, 22.131], [0.768, 5.721, 18.547], [4.699, 2.291, 16.158], [9.539, 0.785, 21.846], [4.32, 2.632, 18.136], [7.01, 7.784, 21.646], [7.953, 0.962, 17.888], [1.81, 9.536, 23.604], [0.231, 2.654, 16.721], [7.061, 6.04, 23.606], [8.202, 2.431, 20.024], [2.629, 9.542, 19.864], [6.8, 4.327, 19.489], [6.994, 5.589, 15.573], [7.315, 2.527, 15.441], [1.659, 7.66, 19.476], [1.837, 4.298, 19.506], [3.176, 6.04, 22.132], [5.762, 0.787, 23.234], [4.619, 9.537, 23.658], [7.057, 2.536, 23.603], [4.201, 9.574, 18.126], [0.954, 0.901, 16.109], [9.87, 6.035, 23.656], [1.759, 4.287, 21.648], [8.116, 9.616, 19.89], [8.426, 2.534, 22.132], [8.427, 6.035, 22.131], [4.617, 2.54, 23.66], [10.292, 8.037, 18.963], [2.978, 2.511, 19.944], [1.917, 7.012, 15.405], [9.537, 4.283, 21.848], [5.652, 2.63, 19.762], [3.177, 2.539, 22.131], [7.009, 0.786, 21.647], [0.062, 0.444, 18.252], [5.762, 4.288, 23.235], [9.377, 2.458, 18.224], [7.007, 4.289, 21.648], [5.722, 5.947, 19.774], [1.76, 0.789, 21.646], [9.538, 7.786, 21.844], [6.542, 7.704, 19.536], [8.258, 6.084, 20.007], [5.711, 4.082, 17.686], [6.766, 0.812, 19.609], [2.775, 4.001, 17.752], [4.288, 7.789, 21.845], [9.869, 9.535, 23.658], [1.612, 0.953, 19.489], [2.795, 6.061, 20.037], [5.689, 3.948, 15.56], [5.496, 9.524, 19.772], [2.004, 4.974, 16.064], [6.293, 7.885, 15.998], [3.463, 6.491, 13.887], [8.328, 1.73, 13.744], [0.449, 2.741, 19.518], [6.313, 0.876, 16.21], [1.858, 1.75, 14.521], [5.351, 0.809, 18.105], [4.269, 1.602, 11.975], [4.092, 9.79, 14.262], [2.31, 9.726, 15.44], [7.858, 7.685, 17.872], [9.613, 5.935, 16.274], [0.746, 0.436, 12.435], [10.24, 2.831, 13.148], [2.694, 0.905, 17.8], [9.044, 9.497, 18.062], [9.09, 9.257, 14.688], [8.324, 7.432, 14.52], [4.636, 7.886, 14.498]]}, "structure_after_r2SCAN": {"cell_angstrom": [10.5, 10.5, 29.0], "elements": "Si Si O O O O Si Si O Si Si Si O O Si O O O O O Si Si Si O Si Si O O Si Si O Si O O O O O Si Si O O O O O O O O O O O Si O Si O O O Si O O O Si O O O O O O O O Si Si O O O O O O O O Hf Hf O Hf Hf O O Hf O O Hf Hf O O O Hf O O O O O O O Hf O O Hf Hf Hf Hf O O Hf Hf O O O Hf Hf O O O O O O Hf O O Hf Hf O O O O Hf O O Hf O O O Hf O Hf O Sc Y Sc Y O Sc O O O Sc O O O O O O Sc Sc O O", "tags": "01010001011101111101010101100000111011110001101110110101101000011001101012222211222222211221121212121111111222211221222111212212121221111122111111111111111111111111", "positions_angstrom": [[0.085, 1.847, 6.412], [0.969, 7.996, 9.368], [5.733, 1.923, 9.074], [1.874, 2.754, 11.914], [9.48, 2.924, 5.781], [9.494, 8.159, 6.352], [8.336, 3.964, 6.408], [1.428, 8.498, 15.973], [6.788, 7.422, 6.122], [2.926, 2.015, 10.955], [6.836, 1.449, 10.188], [1.708, 10.038, 11.498], [6.843, 3.628, 5.833], [4.069, 6.561, 11.944], [5.12, 7.431, 11.132], [0.187, 5.309, 11.843], [6.238, 6.538, 10.345], [8.052, 10.106, 12.783], [8.656, 5.58, 6.303], [8.838, 4.914, 13.737], [0.212, 9.227, 6.703], [0.973, 1.914, 12.967], [4.4, 2.756, 8.679], [9.662, 0.73, 14.781], [8.275, 7.118, 6.784], [7.748, 6.935, 9.957], [0.992, 8.783, 10.78], [4.267, 8.167, 5.34], [3.259, 9.254, 6.091], [3.869, 7.798, 8.459], [1.657, 8.867, 5.98], [5.261, 3.991, 6.094], [4.756, 9.878, 16.022], [8.486, 5.585, 10.424], [1.056, 4.725, 14.201], [4.216, 2.88, 5.469], [5.249, 3.487, 13.405], [5.348, 2.041, 12.769], [8.292, 5.999, 14.844], [3.499, 3.138, 9.945], [1.594, 2.156, 5.863], [10.28, 0.24, 6.216], [2.362, 7.375, 8.887], [4.536, 8.234, 9.847], [2.791, 9.503, 12.533], [8.092, 7.309, 8.404], [8.372, 1.781, 9.759], [2.3, 0.626, 10.396], [6.676, 2.121, 11.71], [3.715, 9.208, 7.661], [10.063, 5.321, 10.348], [8.218, 8.227, 10.84], [5.203, 6.975, 6.02], [-0.137, 8.989, 16.101], [8.313, 3.641, 7.988], [5.924, 8.54, 12.057], [7.275, 9.33, 11.584], [0.012, 2.103, 8.013], [0.121, 6.608, 9.526], [4.516, 6.73, 7.459], [3.172, 1.799, 6.14], [5.078, 5.465, 5.394], [3.427, 1.845, 7.751], [3.691, 5.192, 15.145], [10.187, 3.807, 9.785], [3.462, 0.288, 5.583], [4.916, 3.97, 7.706], [5.628, 0.833, 13.832], [6.777, 10.37, 10.425], [9.313, 2.744, 8.882], [10.335, 4.537, 13.216], [0.502, 9.185, 8.321], [2.155, 8.358, 17.458], [4.004, 4.375, 21.639], [1.527, 2.62, 23.397], [4.336, 6.124, 23.451], [9.586, 2.617, 23.452], [1.528, 6.122, 23.398], [8.262, 4.362, 17.979], [9.08, 6.299, 18.034], [2.894, 9.621, 21.924], [6.776, 9.623, 23.396], [5.481, 7.87, 23.026], [0.23, 4.367, 23.027], [4.004, 0.872, 21.64], [1.476, 7.872, 21.438], [0.229, 7.868, 23.025], [4.969, 7.92, 17.712], [7.498, 9.744, 15.811], [0.232, 0.868, 23.027], [8.144, 9.62, 21.924], [0.557, 5.79, 18.253], [4.486, 2.356, 15.974], [9.256, 0.869, 21.639], [4.086, 2.705, 17.946], [6.726, 7.868, 21.438], [7.698, 1.043, 17.687], [1.527, 9.62, 23.397], [0.002, 2.736, 16.544], [6.778, 6.123, 23.398], [7.947, 2.509, 19.816], [2.37, 9.628, 19.668], [6.553, 4.408, 19.278], [6.763, 5.662, 15.319], [7.117, 2.627, 15.306], [1.403, 7.746, 19.274], [1.573, 4.373, 19.296], [2.893, 6.124, 21.924], [5.479, 0.871, 23.026], [4.336, 9.621, 23.451], [6.774, 2.62, 23.396], [3.975, 9.634, 17.941], [0.772, 0.991, 15.967], [9.587, 6.118, 23.449], [1.476, 4.371, 21.441], [7.864, 9.691, 19.681], [8.143, 2.618, 21.925], [8.144, 6.119, 21.924], [4.334, 2.624, 23.452], [10.041, 8.094, 18.774], [2.717, 2.593, 19.746], [1.694, 7.103, 15.21], [9.254, 4.367, 21.64], [5.399, 2.712, 19.571], [2.894, 2.623, 21.924], [6.726, 0.87, 21.44], [-0.19, 0.517, 18.064], [5.479, 4.372, 23.028], [9.122, 2.538, 18.01], [6.724, 4.372, 21.441], [5.471, 6.024, 19.574], [1.476, 0.873, 21.439], [9.255, 7.87, 21.637], [6.305, 7.77, 19.329], [8.008, 6.159, 19.794], [5.469, 4.165, 17.488], [6.517, 0.892, 19.408], [2.551, 4.069, 17.575], [4.005, 7.873, 21.637], [9.586, 9.618, 23.451], [1.354, 1.041, 19.296], [2.51, 6.138, 19.839], [5.452, 4.023, 15.371], [5.242, 9.588, 19.583], [1.816, 5.109, 15.964], [6.091, 7.95, 15.804], [3.255, 6.584, 13.732], [8.187, 1.831, 13.648], [0.192, 2.827, 19.306], [6.119, 0.946, 16.052], [1.697, 1.805, 14.383], [5.099, 0.88, 17.93], [4.153, 1.503, 11.864], [3.897, 9.876, 14.143], [2.104, 9.808, 15.295], [7.622, 7.742, 17.664], [9.348, 6.019, 16.061], [0.591, 0.467, 12.314], [10.108, 2.879, 12.983], [2.439, 0.995, 17.606], [8.79, 9.569, 17.846], [8.916, 9.313, 14.538], [8.124, 7.501, 14.273], [4.416, 7.97, 14.363]]}, "run_times": ["melt and quench of 2 cells with the learned potential PET-MAD, 64 runs (164 atoms): 3,015 to 5,520 s each on 4 vCPUs (AMD EPYC, Intel Xeon).", "r²SCAN relaxation, 128 runs (164 atoms): 101 to 997 s each on 16 vCPUs (AMD EPYC, Intel Xeon).", "HSE06 single point, 4 runs (164 atoms): 421 to 898 s each on 16 vCPUs (AMD EPYC, Intel Xeon)."]}